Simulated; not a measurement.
{"formula": "Zn2ZrF8", "space_group": "C2/m", "property": "effective masses", "method": {"name": "r²SCAN without spin–orbit coupling or phonons, as the bare bands' conductivity masses, averaged over each edge's carriers at 300 K", "program": "The DFT code and BoltzTraP2 26.3.1", "known_error": "We have no test on bands as narrow as its holes', whose masses depend strongly on the functional, and whose real carriers often hop as small polarons, while in our tests the electrons' masses of 12 semiconductors were 8% off HSE06's."}, "notes": ["A carrier's mass is the harmonic mean over directions.", "The distance to the next band is the least at one k-point, among the states within 0.1 eV of the edge.", "Values are capped at 50 mₑ. A heavier mass is only rough, and the interpolation's noise can make it far too light.", "Coordinates of k are in the reciprocal axes of the conventional cell.", "The remaining notes are on the crystal's structure and ground state.", "The gap of a halide in r²SCAN is typically 25 to 35% too narrow, by our tests."], "values": {"electron_mass_mₑ": 0.95, "electron_masses_by_direction_mₑ": {"at 16° from c": 0.93, "at 16° from the normal to the bc plane": 0.95, "along b": 0.99}, "electron_density_of_states_mass_mₑ": 0.91, "effective_density_of_conduction_states_at_300_K_per_cm3": 2.2e+19, "conduction_bottom_at": "Γ", "distance_to_the_next_conduction_band_eV": 0.72, "hole_mass_mₑ": 3.9, "hole_masses_by_direction_mₑ": {"at 4° from the normal to the ab plane": 1.7, "at 4° from a": 5.1, "along b": "over 50"}, "hole_density_of_states_mass_mₑ": 14, "effective_density_of_valence_states_at_300_K_per_cm3": 1.2e+21, "valence_top_at": "near k = (0.61, 0, 0.43)", "distance_to_the_next_valence_band_eV": 0.0}, "structure": {"cell": {"a": 9.373, "b": 6.984, "c": 4.269, "beta": 93.48}, "sites": [["Zn", "4i", 0.3813, 0, 0.7248], ["Zr", "2a", 0, 0, 0], ["F", "4i", 0.1735, 0, 0.7431], ["F", "4i", 0.4041, 0, 0.2419], ["F", "8j", 0.1009, 0.2109, 0.2482]], "relaxed_in": "r²SCAN", "starting_structure": "a calculated one from the Alexandria database"}, "ground_state": {"method": "r²SCAN", "program": "dft", "energy_above_hull_meV_per_atom": 71, "magnetic_order": "none"}, "notes_on_the_results": {"notes": ["Holes, whose edge lies at a point near k = (0.61, 0, 0.43): 1.72 mₑ at 4° from the normal to the ab plane, 5.12 at 4° from a and 910 along b, with a harmonic mean of 3.86. Their density-of-states mass, with all bands and valleys, is 13.5 mₑ. At the edge's own wavevector, the next band lies 0.24 eV lower. Among the states within 0.1 eV of the edge, that vertical distance falls to zero."]}, "run_times": {"this_property": ["r²SCAN single point with band energies, 2 runs (11 atoms, 72 k-points): 6 s (bands at 1 k-point) and 13 s (bands at 109 k-points) on 4 vCPUs (AMD EPYC).", "r²SCAN single point with band energies, 4 runs (11 atoms, 72 k-points): from 7 s to 13 s (both of those: bands at 320 k-points) on 16 vCPUs (AMD EPYC), summing to 38 s.", "BoltzTraP2, band interpolation and Boltzmann transport (11 atoms, 5 bands, 618 irreducible k-points): 9 s on 4 vCPUs (AMD EPYC).", "Together these used 12 vCPU-minutes."]}}